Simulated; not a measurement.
{"formula": "HfCrP", "space_group": "P-62m", "property": "magnetic ground state among collinear orders", "method": {"name": "r²SCAN", "program": "dft", "known_error": "On metals of V to Ni other than oxides and halides in our tests, it told rightly whether a magnet has a net moment or is an antiferromagnet in 82 of 96, made strong magnets' net moments 14% too large on average, and gave moments to 13 of 22 that have no magnetic order. Its competing phases and elements may have used any of our builds. Put on one zero, their energies agreed within 0.13 meV per atom in nine of ten, but about one magnetic run in fifty ended in another state."}, "notes": ["The moments are spins alone, and a site's is that within a sphere whose radius is about 0.4 of its atom's shortest bond.", "A label such as P1 counts that element's sites, in the structure's order.", "The values with spin–orbit coupling rest on a further run, with no atom moved and the spins started along c. All the others leave it out.", "The polarisation is averaged over about 0.1 eV.", "Moments that are too large can reverse the polarisation's sign, as they do in iron.", "r²SCAN puts the magnetic metals Cr, Fe and Co too low in energy beside many of their compounds, so one that has been made can seem unstable, most of all where that element is among its competing phases.", "In our tests r²SCAN made most magnetic metals' net moments too large, a few by over half. A weak moment can be several times too large, and even a large one may not be real."], "caution": "Some of these results are doubtful; see the notes after them.", "structure": {"cell": {"a": 6.463, "c": 3.668}, "sites": [["Hf", "3f", 0.4119, 0, 0], ["Cr", "3g", 0.7577, 0, 0.5], ["P", "1a", 0, 0, 0], ["P", "2d", "1/3", "2/3", 0.5]], "relaxed_in": "r²SCAN", "starting_structure": "a calculated one from the Open Quantum Materials Database"}, "values": {"magnetic_order": "ferromagnetic", "kind_of_order_is_decided_in_this_method": true, "net_moment_μB_per_formula_unit": 2.14, "magnetisation_T": 0.56, "site_moments_μB": {"Hf": -0.15, "Cr": 2.21, "P1": -0.05}, "spin_polarisation_at_fermi_level_percent": 28, "with_spin_orbit": {"sizes_of_spin_moments_μB": {"Cr": 2.21}, "net_spin_moment_μB_per_formula_unit": 2.14}, "without_it_on_the_same_k_points": {"sizes_of_spin_moments_μB": {"Cr": 2.21}, "net_spin_moment_μB_per_formula_unit": 2.14}, "list_of_orders": [{"order": "parallel spins", "energy_meV_per_magnetic_atom": 0}, {"order": "spins opposed in none of the Cr–Cr pairs at 2.71 Å, none at 3.67 Å and 2/3 at 4.33 Å", "energy_meV_per_magnetic_atom": 82}, {"order": "spins opposed in 2/3 of the Cr–Cr pairs at 2.71 Å, none at 3.67 Å and 2/3 at 4.33 Å", "energy_meV_per_magnetic_atom": 89}, {"order": "spins opposed in none of the Cr–Cr pairs at 2.71 Å, all at 3.67 Å and 2/3 at 4.33 Å", "energy_meV_per_magnetic_atom": 106}]}, "ground_state": {"method": "r²SCAN", "program": "dft", "energy_above_hull_meV_per_atom": 59}, "notes_on_the_results": {"notes": ["By their coarse meshes of k-points, the list's energies can be several meV off.", "Another structure of this formula, one from the Materials Project in space group Pnma, lies 47 meV per atom below the crystal.", "This is the lowest state found from 27 collinear starts. The list's distances and energies, per Cr, are from rougher runs with fewer k-points, on one structure close to the final one. With the two compared states relaxed and with the full k-points, the best other state (spins opposed in none of the pairs at 2.71 Å, all at 3.67 Å and none at 4.33 Å) lies 23 meV per Cr higher. The list leaves out further states, from +128 up.", "The best other state has relaxed into a structure that differs from the ground state's by a strain of up to 8.2% and shifts of up to 0.05 Å. A start with parallel spins that is relaxed from there falls into another state of its spins, and reaches no clearly lower form."]}}